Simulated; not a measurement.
{"formula": "Rb2NaCmBr6", "space_group": "Fm-3m", "property": "band gap", "method": {"name": "HSE06, without phonons or spin–orbit coupling, but for the values that name the coupling", "program": "dft", "known_error": "We have no test on such magnets, and in our tests on four magnetic dioxides of actinides HSE06 missed the measured gap by 0.3 eV on average."}, "notes": ["That is with the moments along c, and is only an estimate, since a magnet's band edges may be other states in the two methods.", "The remaining notes are on the crystal's structure and ground state.", "Nearly all the compounds of Cm from which the hull is built are copies of like elements' compounds, so a missing competing phase is likelier than usual.", "r²SCAN+rVV10 can choose the wrong magnetic order, or give one to a crystal that really has none."], "caution": "The crystal's structure or ground state is in some doubt; see the notes after the results.", "values": {"band_gap_eV": 5.23, "gap_type": "direct", "valence_top_at": "Γ", "conduction_bottom_at": "Γ", "least_direct_gap_eV": 5.23, "band_gap_with_spin_orbit_eV": 4.92}, "structure": {"cell": {"a": 11.252}, "sites": [["Rb", "8c", 0.25, 0.25, 0.25], ["Na", "4a", 0, 0, 0], ["Cm", "4b", 0.5, 0.5, 0.5], ["Br", "24e", 0.2497, 0, 0]], "relaxed_in": "r²SCAN+rVV10", "starting_structure": "a guess, made by putting other elements into another crystal's structure, with its cell estimated from like compounds, by learned potentials and a fit to DFT's volumes"}, "ground_state": {"method": "r²SCAN+rVV10", "program": "dft", "energy_above_hull_meV_per_atom": 52, "band_gap_eV": 3.68, "band_gap_with_spin_orbit_eV": 3.38, "magnetic_order": "ferromagnetic", "kind_of_order_is_decided_in_this_method": false}, "notes_on_the_results": {"notes": ["Both edges belong to the majority spin.", "The gap with spin–orbit coupling is HSE06's, less the 0.31 eV that the coupling takes from the gap in r²SCAN+rVV10 on this structure.", "The remaining notes are on the crystal's structure and ground state.", "The magnetic order is undecided, since the lowest states are too close to rank with confidence. The spins lie 8.0 Å or more apart and hardly couple, so they would be paramagnetic at all but the lowest temperatures.", "The gap depends on the order: in r²SCAN+rVV10 and on the same k-points, another state, with opposed spins and no net moment, has a gap that is 0.07 eV wider."]}, "run_times": {"this_property": ["HSE06 single point with band energies (10 atoms, 16 k-points, bands at 2 k-points, spin-polarised): 50 s on 16 vCPUs (Intel Xeon)."]}}